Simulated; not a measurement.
{"formula": "CaRhF6", "space_group": "P312", "property": "lattice thermal conductivity", "of": {"temperature_K": 300}, "method": {"name": "the phonons' Boltzmann equation with three-phonon, four-phonon and isotope scattering but none by spins, and wave-like tunnelling between branches, on forces from r²SCAN", "program": "The DFT code, phono3py 4.13 and FourPhonon 1.3, with our own scripts for the force constants", "known_error": "Our test against measurement left out runs that failed such a check."}, "notes": ["The crystal is taken as perfectly ordered, and any mixing of its elements on one kind of site, as in a solid solution, would usually lower the conductivity, and greatly if their masses differ widely.", "The forces are those of the antiferromagnetic state that was calculated, at 0 K. Heat that the spins carry is left out, and so is their scattering of phonons. That scattering would lower the lattice's part, above all where the spins are disordered. In our test at 300 K, MnF₂, MnO and MnTe, and NiO and Fe₂O₃ with a U, came out at 0.7 to 1.4 times their measured conductivities, but Cr₂O₃ at 3.4 times.", "Wavevectors q are in the reciprocal axes of the conventional cell.", "The remaining notes are on the crystal's structure and ground state.", "r²SCAN can choose the wrong magnetic order, or give one to a crystal that really has none."], "caution": "Some of these results are doubtful; see the notes after them.", "values": {"conductivity_W_per_m_K": null}, "structure": {"cell": {"a": 5.153, "c": 4.983}, "sites": [["Ca", "1a", 0, 0, 0], ["Rh", "1d", "1/3", "2/3", 0.5], ["F", "6l", 0.0335, 0.3677, 0.2725]], "relaxed_in": "r²SCAN", "starting_structure": "a calculated one from the Alexandria database"}, "ground_state": {"method": "r²SCAN", "program": "dft", "energy_above_hull_meV_per_atom": 0, "magnetic_order": "antiferromagnetic"}, "notes_on_the_results": {"notes": ["The conductivity isn't settled, since the fitted force constants miss the harmonic forces by 7.5%, where the limit is 5%. That is a failure of the fit, which in a magnet or a metal can come of the electrons changing their state as the atoms move.", "The fitted force constants miss the cubic forces by 34.9%, where the limit is 25%. That is a failure of the fit, which in a magnet or a metal can come of the electrons changing their state as the atoms move. The solution itself came to 2.14 W/(m K), as a mean over directions. That and the figures below may be far off, and count as no values. The force constants were fitted to the forces in 84 randomly displaced supercells, with Born charges found by perturbation theory with PBEsol+U, on the crystal as relaxed in that, with a U of 3.5 eV on Rh.", "By direction, the solution came to 1.55 W/(m K) in the plane of a and b, and 3.30 along c.", "The heat capacity is 2.44 MJ/(m³ K). In displacements as large as classical thermal motion's, the cubic forces are 20% of the harmonic ones. The strongest bonds set that figure, which says little of a loosely held atom. Over all the modes, most of which carry little heat, the phonons' widths are on average 5.7% of their frequencies. Four-phonon collisions make 24% of the scattering of those that carry the heat.", "Half of the heat is carried by phonons below 55 cm⁻¹, and nine tenths below 220, in a spectrum that reaches 659 and whose widest gap runs from 471 to 547. Half is carried by free paths of over 4.2 nm, in modes that hold 3.3% of the heat capacity. Half is carried by phonons that are faster than 2.9 km/s, and half by those that live longer than 2.3 ps. These medians follow whichever modes still carry the heat, so more scattering can raise them. Those figures are of the mean over directions. In the worst one, half of the heat is carried by modes that hold 1.2% of the heat capacity, and the carriers' velocities have a median component that way of 1.7 km/s, and their lifetimes a median of 2.9 ps. In the best, those are 3.2%, 2.3 km/s and 1.7 ps.", "By frequency, in steps of 50 cm⁻¹ from zero, the shares of the heat are 45, 23, 15, 5, 3, 3 and 1%, with 5% above 350. By branch, counted from the lowest at each wavevector, the first 6 carry 20, 25, 13, 5, 10 and 11%, and the other 18 together 16%.", "These are the 8 modes with the largest shares of the heat on this mesh of 1,331 wavevectors, each with its number of equivalent wavevectors, its frequency, speed and lifetime, and their joint share: branch 2 at q = (1/11, 0, 1/11), ×12, 21 cm⁻¹, 3.7 km/s, 9.1 ps, 3.7%; branch 3 at q = (1/11, 0, 0), ×6, 26 cm⁻¹, 3.6 km/s, 14 ps, 3.1%; branch 3 at q = (1/11, 0, 1/11), ×12, 42 cm⁻¹, 3.9 km/s, 6.1 ps, 2.8%; branch 2 at q = (1/11, 0, 0), ×6, 23 cm⁻¹, 3.1 km/s, 13 ps, 2.1%; branch 2 at q = (2/11, 0, 1/11), ×12, 33 cm⁻¹, 3.4 km/s, 6.8 ps, 1.8%; branch 1 at q = (2/11, 0, 1/11), ×12, 24 cm⁻¹, 3.6 km/s, 5.0 ps, 1.6%; branch 3 at q = (0, 0, 1/11), ×2, 28 cm⁻¹, 4.3 km/s, 14 ps, 1.5%; branch 1 at q = (1/11, 1/11, 1/11), ×6, 31 cm⁻¹, 3.8 km/s, 7.9 ps, 1.4%. The modes nearest Γ also stand for the longer waves that the mesh misses, so their shares, and those of the lowest frequencies, depend on the mesh. The four-phonon rates are sampled at random, so the lifetime and share of a mode that is scattered mostly that way can be far off.", "It would be 30% higher without four-phonon scattering, the same with one isotope of each element, and 1% lower by relaxation times, which treat every collision as resisting the flow. Tunnelling between modes gives 20% of it, or 0.42 W/(m K), which is left out of the shares of the heat above. Our own correction for the longest sound waves, which phono3py's mesh samples poorly, gives 6% of the conductivity. In grains of 100 nm, whose walls scatter every phonon, it is 1.97 W/(m K), or 92% as much. That includes 0.42 W/(m K) of tunnelling, which was calculated again with the walls' scattering added to the modes' widths. Of the heat in those grains, tunnelling aside, half is carried below 60 cm⁻¹ and nine tenths below 234, and the lowest three branches carry 54%. With tunnelling, the conductivity within such a grain is 1.41 W/(m K) along a, 1.41 along b and 3.08 along c. Tunnelling isn't calculated again for the mean values without four-phonon scattering and with one isotope of each element, but is held at 0.42 W/(m K).", "By the fitted force constants, the lowest optical mode at Γ is 81 cm⁻¹, with 90% of its kinetic energy on F; and the lowest mode of the waves that double the cell, at M, is 34 cm⁻¹, with 44% of its kinetic energy on F, 33% on Rh and 23% on Ca. Under 40 cm⁻¹ the fit can be off by tens of cm⁻¹, and can hide a weak instability. A mode can be low because its atoms are heavy, so these shares needn't show which atom is held most loosely.", "At 300 K its phonons are strongly damped. Heat then also shifts their frequencies, which is left out, and can change the value by a third or more.", "A separate calculation of its harmonic spectrum, by frozen waves, found no imaginary mode at its own wavevectors.", "The remaining notes are on the crystal's structure and ground state.", "Without a U, the gap in r²SCAN of a compound with moments on an open d shell can be several times too narrow.", "The ground state leaves out spin–orbit coupling, which is strong on Rh, and can change or remove the moments, and with them the order and any gap."]}, "run_times": {"this_property": ["Drawing of randomly displaced supercells: 2 s on 4 vCPUs (Intel Xeon).", "r²SCAN single point, 88 runs (spin-polarised): from 74 s (48 atoms, 3×3×3 k-mesh) to 8.8 min (80 atoms, 30 k-points) on 16 vCPUs (AMD EPYC), summing to 4.8 h.", "PBEsol+U single point, 5 runs (16 atoms, spin-polarised): from 8 s (48 k-points) to 22 s (196 k-points) on 4 vCPUs (AMD EPYC), summing to 56 s.", "PBEsol+U search for the lowest filling of the orbitals, 2 runs (16 atoms, 12 k-points, spin-polarised, light settings): 3 to 24 s each on 4 vCPUs (AMD EPYC).", "PBEsol+U relaxation (16 atoms, 48 k-points, spin-polarised, 6 steps): 20 s on 4 vCPUs (AMD EPYC).", "PBEsol+U single point with band energies (16 atoms, 196 k-points, bands at 52 k-points, spin-polarised): 22 s on 16 vCPUs (AMD EPYC).", "PBEsol+U single point with band energies (16 atoms, 196 k-points, bands at 9 k-points, spin-polarised): 23 s on 4 vCPUs (AMD EPYC).", "PBEsol+U DFPT permittivity and Born charges with their ground state (16 atoms, 144 k-points, further k-points of its own for the field's response, spin-polarised): 54 s on 16 vCPUs (AMD EPYC).", "phono3py and FourPhonon, phonon Boltzmann transport with three-phonon scattering and randomly sampled four-phonon processes, after a fit of force constants to given forces (8 atoms, 1,331 three-phonon q-points): 11 min on 16 vCPUs (AMD EPYC).", "Together these used 80 vCPU-hours."]}}